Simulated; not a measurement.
{"formula": "Sr2Au3InGa4", "space_group": "P-4m2", "property": "optical response and colour of a metal", "method": {"name": "r²SCAN", "program": "dft", "known_error": "In our tests on 21 metals, its reflectance near 633 nm missed the measured one by 4 percentage points in the median, but by 19 to 28 in copper, TiN and AuAl₂, and in an earlier test by 38 in VN."}, "notes": ["The spectrum is that of independent particles, without local fields or spin–orbit coupling. The free electrons' damping isn't calculated, but taken as 0.1 eV. The transitions between bands are smeared by 0.1 eV, and their lifetimes, which would smooth peaks and dips, are left out.", "A reflectance is a flat surface's at normal incidence, and the colour is that of its mirror reflection in daylight. They and ε are means over polarisations. The film is free-standing and has that mean ε, and the sunlight is AM1.5G. The sphere is far smaller than the wavelength, and a value for a range is a mean over photon energy. The dip is the lowest clear local minimum from 390 to 750 nm, and its place is only rough.", "r²SCAN puts the filled d bands of Au too high, so any transitions from them begin too low, in a true metal by some tenths of an eV.", "The lowest plasmon is taken as the first energy at which ε₁ rises through zero with an ε₂ under 2, or under 5 if that zero is sharp. The strongest peak of energy loss can lie far higher. Over 8 eV ε₁ often grazes zero, so the plasmon can be many eV wide, and another zero could have counted. Its energy hasn't been tested against measurement."], "values": {"unscreened_plasma_energy_of_free_electrons_eV": 5.2, "least_unscreened_plasma_energy_over_polarisations_eV": 4.15, "polarisation_of_plasmon_and_onset": "across c", "lowest_plasmon_eV": 12.3, "interband_onset_eV": null, "reflectance_percent": {"450 nm": 53, "550 nm": 66, "633 nm": 59, "650 nm": 58}, "permittivity_at_633_nm": {"ε1": -4.0, "ε2": 21}, "dip_in_reflectance": {"wavelength_nm": 670, "reflectance_percent": 57}, "interband_ε2": {"0.5 eV": 74, "0.75 eV": 36, "1 eV": 26, "1.25 eV": 24, "1.5 eV": 18, "2 eV": 21, "3 eV": 8.4, "5 eV": 5.6}, "plasmonic_quality_−ε1/ε2_at_633_nm": 0.19, "colour_CIELAB": {"L*": 84, "a*": -6, "b*": 8, "C*": 11}, "sunlight_absorbed_by_an_opaque_piece_percent": 34, "daylight_through_a_10_nm_film_percent": 25, "width_of_hyperbolic_range_eV": 0.0, "absorption_of_a_small_sphere_in_water_um2_per_um3": {"400 to 700 nm": 22, "700 to 1350 nm": 5.7}, "mean_interband_ε2_from_800_to_2500_nm": 31}, "structure": {"cell": {"a": 4.452, "c": 11.048}, "sites": [["Sr", "2g", 0, 0.5, 0.2564], ["Au", "1a", 0, 0, 0], ["Au", "2g", 0, 0.5, 0.6246], ["In", "1b", 0.5, 0.5, 0], ["Ga", "1c", 0.5, 0.5, 0.5], ["Ga", "1d", 0, 0, 0.5], ["Ga", "2g", 0, 0.5, 0.8559]], "relaxed_in": "r²SCAN", "starting_structure": "a calculated one from the Alexandria database"}, "ground_state": {"method": "r²SCAN", "program": "dft", "energy_above_hull_meV_per_atom": 9, "magnetic_order": "none"}, "notes_on_the_results": {"notes": ["The free electrons' plasma energy is 5.20 eV (5.7 across c and 4.1 along c). The plasmon is given for light polarised across c, where the crystal conducts best. With the transitions between bands, the lowest plasmon lies at 12.30 eV, where that polarisation's ε₁ rises through zero and ε₂, with the free electrons' part, is 0.88.", "Up to 8 eV, the mean ε₂ of the transitions between bands has a local peak of 21 at 2.0 eV. For light polarised across c, the ε₂ of the transitions between bands is already over 1 at 0.3 eV, the lowest energy that is looked at, so no onset is given. A clear window, in which it stays under 1 just above the plasmon, is looked for only where the plasmon lies under 5 eV.", "The absorption of a small sphere of it in water has no strong, clear peak between 0.5 and 5 eV, but rises to 91 μm² per μm³ by 5 eV. The sphere's plasmon needs ε₁ near −3.5 and a small ε₂.", "From 3.68 eV to 4.04 eV, ε₁ is negative for one polarisation and positive for another, and that is the widest of several such stretches. But to count as hyperbolic it has to be larger in size than ε₂ in both, and no such range is 0.05 eV wide. Within that stretch it comes nearest at 4.00 eV, where ε is −3.5 + 6.8i across c and 0.19 + 9.9i along c."]}, "run_times": {"this_property": ["r²SCAN single point with independent-particle optics (10 atoms, 294 k-points, 147-point k-mesh for the optics, 147 bands, k·p interpolation between the k-points): 92 s on 4 vCPUs (AMD EPYC)."]}}